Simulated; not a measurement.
{"material": "amorphous Ti₀.₉Zr₀.₁O₁.₇₁N₀.₁₉ on SiGe", "family": "amorphous insulators on silicon, germanium and other cubic channels", "design": {"channel": "SiGe", "host": "Ti", "guest": "Zr", "share": 0.1, "nitrogen": 0.1}, "what": "one cell of amorphous Ti₀.₉Zr₀.₁O₁.₇₁N₀.₁₉", "formula": "Ti32Zr4N6O63", "method": "Quenched from the melt with the learned potential PET-MAD, which also gave the vibrations, and relaxed with its cell in r²SCAN (our DFT code). The gap with vibrations is from one snapshot, so its difference from the gap at rest is noisy. A gap is at Γ. It passes over one filled level for every 20 anions, and up to as many empty ones that are spread over fewer than ten atoms. The number of empty levels that are passed over is 0 in r²SCAN, 0 in HSE06, and in dielectric-dependent PBE0 0 at rest and 2 in the snapshot. So those four gaps may not all end on the same level. With no empty level passed over in each, and the same filled ones, the gaps would be 2.69, 3.71, 3.88 and 3.56 eV. Our DFT code is version 0.2.0, and VASP is version 6.6.1, in our patched build r10. PET-MAD gives forces in two ways, as the gradient of its energy and by a quicker direct prediction, which needn't agree with it. This cell was quenched with the gradient, and the glasses in the method's own check against measurements with the direct forces. The optical permittivity is from r²SCAN in VASP.", "check_against_measurements": {"summary": "This method failed its check, against internal photoemission from one group on 12 channels and photoemission from seven groups on silicon. Between channels, a change in the insulator's conduction edge over the channel's valence edge was 0.68 eV off (root mean square), where 0.5 was allowed and predicting no change gives 0.70. A change of insulator was 0.69 eV off for electrons, against 0.64, and 0.87 for holes, against 0.92. Without silica, both were about twice as far off as predicting no change. Against internal photoemission, the conduction edges of insulators other than silica lay 0.5 eV too low on silicon, on average, and 0.5 eV too high on germanium. Barriers for holes were 0.7 eV too high on average, and Al₂O₃'s and HfO₂'s on silicon 0.9 to 2.3 eV too high. Nine of the alloy channels weren't compared, SiGe among them. The channel's gap, which the barrier for electrons subtracts, is unchecked, as are the density, the permittivity and the bonds.", "properties": {}}, "caveats": ["By our own rule, a cell is partly crystallised if its cations' strongest Bragg peak is over half a perfect crystal's. Glassy ones have 0.15 to 0.4 of it, and some lie between.", "The hybrid's gaps of these glasses can miss those of real films by about 2 eV either way. Silica's is 9.9 eV against a measured 8.9 (Afanas'ev and Stesmans, 2000)."], "quench_ps": 14.7, "partly_crystallised": false, "density_g_cm3": 3.856, "optical_permittivity_zz": 5.521, "gap_ev": {"r2scan": 2.689, "hse06": 3.709, "dielectric_dependent_pbe0": 3.878, "dielectric_dependent_pbe0_with_vibrations": null}, "cations": {"Ti": {"anions_around": 5.531, "median_bond_angstrom": 1.937}, "Zr": {"anions_around": 6.5, "median_bond_angstrom": 2.15}}, "largest_force_left_ev_angstrom": 0.088, "structure_from_learned_potential": {"lattice_angstrom": [[10.939, 0.0, 0.0], [0.0, 10.939, 0.0], [0.0, 0.0, 10.939]], "sites_fractional": [["O", 0.8511, 0.8363, 0.1182], ["Ti", 0.1012, 0.1363, 0.0737], ["Ti", 0.2184, 0.9753, 0.2723], ["O", 0.4088, 0.9657, 0.2956], ["Ti", 0.6636, 0.9465, 0.5416], ["O", 0.8534, 0.4003, 0.0779], ["N", 0.8819, 0.4547, 0.8464], ["Ti", 0.662, 0.1911, 0.318], ["O", 0.9068, 0.8104, 0.6404], ["O", 0.1778, 0.8261, 0.3776], ["Ti", 0.1342, 0.5868, 0.58], ["O", 0.1469, 0.4652, 0.1222], ["O", 0.2594, 0.8589, 0.121], ["Ti", 0.5263, 0.3283, 0.836], ["O", 0.4581, 0.081, 0.0721], ["O", 0.0675, 0.7182, 0.1724], ["O", 0.6648, 0.0032, 0.6922], ["O", 0.7043, 0.9747, 0.9674], ["O", 0.8809, 0.0861, 0.1012], ["Ti", 0.003, 0.1624, 0.3531], ["O", 0.9292, 0.6015, 0.0256], ["O", 0.9102, 0.7743, 0.3302], ["Ti", 0.1072, 0.4145, 0.2821], ["O", 0.6919, 0.2428, 0.1508], ["O", 0.0492, 0.1315, 0.5174], ["O", 0.6006, 0.7531, 0.3318], ["O", 0.175, 0.7142, 0.6714], ["Zr", 0.8553, 0.9563, 0.2694], ["O", 0.3608, 0.9609, 0.8731], ["O", 0.666, 0.0166, 0.2442], ["O", 0.4328, 0.6046, 0.3742], ["Ti", 0.8844, 0.9445, 0.985], ["Ti", 0.3646, 0.7763, 0.0017], ["Ti", 0.5086, 0.6154, 0.7466], ["O", 0.1948, 0.2412, 0.6538], ["O", 0.9711, 0.806, 0.9008], ["O", 0.1375, 0.9589, 0.6998], ["O", 0.2568, 0.3671, 0.3378], ["Ti", 0.0817, 0.7056, 0.3441], ["O", 0.3846, 0.3396, 0.0412], ["Ti", 0.8302, 0.2399, 0.0427], ["O", 0.4209, 0.4782, 0.804], ["O", 0.8159, 0.4268, 0.5833], ["O", 0.2169, 0.1546, 0.9566], ["N", 0.6328, 0.3357, 0.7068], ["O", 0.4716, 0.3602, 0.4834], ["Ti", 0.8464, 0.4599, 0.4142], ["Ti", 0.3533, 0.464, 0.4369], ["O", 0.7699, 0.6017, 0.4253], ["Zr", 0.3066, 0.838, 0.7326], ["Ti", 0.2823, 0.4697, 0.0208], ["Ti", 0.1984, 0.0797, 0.5929], ["O", 0.0052, 0.2642, 0.9851], ["O", 0.4337, 0.7415, 0.8481], ["Ti", 0.0381, 0.2953, 0.5943], ["Ti", 0.6221, 0.4089, 0.5495], ["O", 0.2586, 0.0716, 0.4287], ["Ti", 0.986, 0.8877, 0.7539], ["O", 0.2909, 0.4888, 0.5956], ["O", 0.5077, 0.2259, 0.2743], ["Ti", 0.532, 0.7038, 0.49], ["Zr", 0.537, 0.6488, 0.2066], ["O", 0.231, 0.107, 0.1818], ["N", 0.0598, 0.9749, 0.0245], ["O", 0.4213, 0.7317, 0.6266], ["Ti", 0.2651, 0.389, 0.7472], ["Ti", 0.3739, 0.1135, 0.9244], ["O", 0.5094, 0.8144, 0.0994], ["N", 0.0378, 0.0124, 0.2862], ["Ti", 0.8852, 0.6635, 0.1699], ["O", 0.5064, 0.8889, 0.4939], ["O", 0.6833, 0.7737, 0.5658], ["Ti", 0.5232, 0.9701, 0.17], ["Ti", 0.1095, 0.817, 0.0318], ["O", 0.3525, 0.0041, 0.6208], ["Ti", 0.8105, 0.3467, 0.7385], ["Ti", 0.0039, 0.4342, 0.9662], ["Ti", 0.8415, 0.7492, 0.4934], ["O", 0.5877, 0.0998, 0.4654], ["O", 0.3661, 0.26, 0.8007], ["O", 0.8065, 0.9281, 0.4534], ["O", 0.8392, 0.1438, 0.3435], ["Ti", 0.6958, 0.0725, 0.8414], ["O", 0.9257, 0.2351, 0.6918], ["O", 0.9527, 0.5299, 0.2791], ["Ti", 0.5307, 0.3222, 0.1337], ["O", 0.0537, 0.2637, 0.2213], ["N", 0.5704, 0.5635, 0.5883], ["O", 0.372, 0.6181, 0.0677], ["O", 0.8822, 0.004, 0.8169], ["Ti", 0.43, 0.0289, 0.4572], ["O", 0.0804, 0.448, 0.6605], ["O", 0.6458, 0.615, 0.8391], ["O", 0.5391, 0.4623, 0.2067], ["O", 0.9931, 0.648, 0.5015], ["O", 0.6125, 0.3937, 0.9735], ["O", 0.7156, 0.6244, 0.1322], ["O", 0.7788, 0.2204, 0.8833], ["Zr", 0.7464, 0.5302, 0.9659], ["O", 0.0018, 0.3524, 0.4312], ["O", 0.7121, 0.3531, 0.3894], ["O", 0.5475, 0.1581, 0.8727], ["O", 0.178, 0.5695, 0.4008], ["O", 0.2166, 0.7703, 0.9082], ["N", 0.1799, 0.4444, 0.8855]]}, "structure_after_r2scan": {"lattice_angstrom": [[10.885, -0.143, 0.021], [-0.143, 10.778, 0.097], [0.021, 0.097, 10.973]], "sites_fractional": [["O", 0.8404, 0.8356, 0.1226], ["Ti", 0.1003, 0.1366, 0.0772], ["Ti", 0.227, 0.9618, 0.2632], ["O", 0.4149, 0.9673, 0.2584], ["Ti", 0.6514, 0.9543, 0.5423], ["O", 0.8444, 0.4042, 0.0735], ["N", 0.887, 0.4547, 0.8426], ["Ti", 0.6836, 0.209, 0.3326], ["O", 0.9008, 0.7972, 0.6437], ["O", 0.1729, 0.8233, 0.3767], ["Ti", 0.1368, 0.5765, 0.5718], ["O", 0.1472, 0.4743, 0.1285], ["O", 0.2488, 0.8504, 0.121], ["Ti", 0.5288, 0.3395, 0.8268], ["O", 0.4732, 0.1195, 0.0685], ["O", 0.0507, 0.7216, 0.1745], ["O", 0.6482, 0.9963, 0.6988], ["O", 0.6708, 0.98, 0.9866], ["O", 0.8728, 0.0834, 0.1036], ["Ti", 0.0135, 0.1592, 0.3508], ["O", 0.927, 0.6045, 0.0194], ["O", 0.8937, 0.7669, 0.3412], ["Ti", 0.1436, 0.4123, 0.2922], ["O", 0.6856, 0.2456, 0.1584], ["O", 0.0545, 0.1308, 0.5156], ["O", 0.6207, 0.7322, 0.3329], ["O", 0.1787, 0.7043, 0.6595], ["Zr", 0.8504, 0.9511, 0.2776], ["O", 0.3647, 0.9557, 0.906], ["O", 0.6645, 0.0076, 0.2437], ["O", 0.4161, 0.6246, 0.3607], ["Ti", 0.8807, 0.9479, 0.9933], ["Ti", 0.3641, 0.7851, 0.0012], ["Ti", 0.506, 0.6306, 0.7343], ["O", 0.2014, 0.2396, 0.651], ["O", 0.9637, 0.8084, 0.8992], ["O", 0.123, 0.9536, 0.6984], ["O", 0.2911, 0.3741, 0.339], ["Ti", 0.0674, 0.705, 0.3433], ["O", 0.3731, 0.3368, 0.0519], ["Ti", 0.8227, 0.2425, 0.0455], ["O", 0.421, 0.4855, 0.7916], ["O", 0.8708, 0.3786, 0.587], ["O", 0.2086, 0.1558, 0.9511], ["N", 0.6498, 0.3624, 0.7068], ["O", 0.502, 0.35, 0.483], ["Ti", 0.8795, 0.4691, 0.4291], ["Ti", 0.3935, 0.4694, 0.4513], ["O", 0.7613, 0.5719, 0.4928], ["Zr", 0.2991, 0.8378, 0.7376], ["Ti", 0.281, 0.4728, 0.0275], ["Ti", 0.2121, 0.078, 0.5959], ["O", 0.9991, 0.2669, 0.9976], ["O", 0.4275, 0.7391, 0.848], ["Ti", 0.0325, 0.2849, 0.5998], ["Ti", 0.6391, 0.4318, 0.546], ["O", 0.2844, 0.0651, 0.4286], ["Ti", 0.9698, 0.8938, 0.7547], ["O", 0.2934, 0.4825, 0.5837], ["O", 0.5035, 0.2064, 0.2899], ["Ti", 0.5159, 0.7222, 0.4724], ["Zr", 0.5332, 0.6427, 0.2022], ["O", 0.2368, 0.098, 0.1724], ["N", 0.0527, 0.9735, 0.0228], ["O", 0.4202, 0.7511, 0.6268], ["Ti", 0.2609, 0.3925, 0.7481], ["Ti", 0.3695, 0.1221, 0.9288], ["O", 0.5075, 0.8147, 0.0991], ["N", 0.0389, 0.009, 0.2841], ["Ti", 0.872, 0.659, 0.1633], ["O", 0.5015, 0.9102, 0.4694], ["O", 0.6641, 0.7746, 0.5687], ["Ti", 0.5542, 0.9821, 0.1273], ["Ti", 0.1004, 0.8097, 0.0274], ["O", 0.3441, 0.0068, 0.6582], ["Ti", 0.8264, 0.3305, 0.747], ["Ti", 0.0052, 0.4395, 0.968], ["Ti", 0.823, 0.744, 0.5065], ["O", 0.6165, 0.1125, 0.4639], ["O", 0.3625, 0.2672, 0.8075], ["O", 0.7993, 0.9285, 0.4616], ["O", 0.8441, 0.145, 0.3393], ["Ti", 0.6784, 0.0666, 0.8446], ["O", 0.9497, 0.2152, 0.7235], ["O", 0.9201, 0.5356, 0.2776], ["Ti", 0.5157, 0.3062, 0.1439], ["O", 0.0783, 0.2583, 0.2247], ["N", 0.5322, 0.5654, 0.5626], ["O", 0.375, 0.6194, 0.0674], ["O", 0.8563, 0.9971, 0.8258], ["Ti", 0.4502, 0.0599, 0.3884], ["O", 0.0932, 0.4412, 0.6683], ["O", 0.6482, 0.6247, 0.8209], ["O", 0.5293, 0.4528, 0.2152], ["O", 0.9826, 0.6231, 0.4989], ["O", 0.6024, 0.3953, 0.9702], ["O", 0.7049, 0.6201, 0.1141], ["O", 0.7691, 0.2157, 0.8879], ["Zr", 0.7415, 0.5313, 0.9496], ["O", 0.026, 0.3584, 0.4246], ["O", 0.7332, 0.3598, 0.3961], ["O", 0.5409, 0.1621, 0.8517], ["O", 0.1651, 0.5679, 0.3847], ["O", 0.2088, 0.7631, 0.9094], ["N", 0.1789, 0.4473, 0.8919]]}, "notes_on_the_results": {"why_null": "Values of dielectric_dependent_pbe0_with_vibrations that aren't known to be sound are left out."}, "run_times": ["r²SCAN and HSE06 on the channel's crystal in our DFT code (8 atoms): 40 s on 16 vCPUs (AMD EPYC).", "melt and quench of the insulator on the channel with PET-MAD, 10 runs (225 atoms): 914 to 1,251 s each on 16 vCPUs (AMD EPYC, Intel Xeon).", "r²SCAN relaxation of the stack in our DFT code, 10 runs (225 atoms): 225 to 494 s each on 16 vCPUs (AMD EPYC, Intel Xeon).", "melt, quench and vibrations of the glass with PET-MAD, on its energy's gradient, 6 runs (105 atoms): 3,955 to 4,458 s each on 4 vCPUs (AMD EPYC).", "r²SCAN relaxation of the glass in our DFT code, 6 runs (105 atoms): 300 to 602 s each on 16 vCPUs (AMD EPYC).", "levels of the glass in our DFT code, once with HSE06 and twice with dielectric-dependent PBE0, 6 runs (105 atoms): 287 to 368 s each on 16 vCPUs (AMD EPYC)."]}